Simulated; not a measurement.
{"series": "Core levels after adsorption of Ru(chd)(CO)3 on hydroxylated crystalline oxides", "what_changes": "the oxide", "about": "These values are gathered from the members' own records, and the series may have further members that aren't given here. A pair of members is compared in the methods that have both. The methods disagree on it if two put it in opposite orders, each by more than any stated margin, and it's otherwise too close to tell if one is within that margin. Signs are counted likewise. A percentage is null where the mean size is within the margin. Agreement between methods doesn't show that they're right.", "quantities": [{"quantity": "Ru 3d5/2 binding energy from the clean face's vacuum level, in eV", "methods_and_checks": ["Plane-wave PAW DFT in VASP 6.6.1, as the difference of total energies with and without a core hole, corrected on a surface for the hole's periodic images. Each functional takes the same structure, which r²SCAN+rVV10 in our DFT code relaxed, mostly from a learned potential's proposal. Each element's binding energies are tied to one measured line, so the functionals' agreement on their size shows little, and it's their changes between members that test them. The runs have a frozen core, and on our test molecules r²SCAN's 2p shifts of Al, Si, P and S were on average 6 to 7% larger than all-electron PySCF's, by up to 0.6 eV, and some metals' were off by as large a share or more. A small shift whose initial- and final-state parts nearly cancel can be off by a larger one. A member with unlike atoms of an element gives the sort that its note names. Unless the quantity names an element, that atom can be of another element from one member to the next, as the one that binds comes first. Outside metals each face has its own zero, its vacuum level, so a change of binding energy between faces includes that of their potentials, and spectra wouldn't show it as it stands. Members can differ in their site and coverage, and their own records have the known errors."], "members": [{"member": "hydroxylated α-Al₂O₃(0001), with 15.3 bridging OH per nm²", "note": "3d5/2 of Ru in Ru(chd)(CO)3 (which has no bond to the surface), bonded to 7 C; its sort is unchecked against measurements", "r²SCAN": 286.56, "HSE06": 286.42, "PBEsol": 286.36}, {"member": "hydroxylated monoclinic ZrO₂(-111), with 4.5 bridging OH per nm²", "note": "3d5/2 of Ru in Ru(chd)(CO)3, bonded to 7 C; its sort is unchecked against measurements", "r²SCAN": 286.97, "HSE06": 286.82, "PBEsol": 286.73}, {"member": "hydroxylated monoclinic HfO₂(-111), with 2.3 terminal OH and 2.3 bridging OH per nm²", "note": "3d5/2 of Ru in Ru(chd)(CO)3, bonded to 7 C; its sort is unchecked against measurements", "r²SCAN": 287.24, "HSE06": 287.09, "PBEsol": 286.99}], "agreement": {"margin": 0.1, "all methods": {"on_each_member's_sign": {"agree": 3, "disagree": 0}, "on_each_pair's_order": {"agree": 3, "disagree": 0}}, "HSE06 against r²SCAN": {"on_each_member's_sign": {"agree": 3, "disagree": 0}, "on_each_pair's_order": {"agree": 3, "disagree": 0}, "mean_difference": -0.147, "mean_absolute_difference_as_percent_of_the_mean_size": 0.1, "mean_absolute_difference_in_changes_between_members_as_percent_of_their_mean_size": 1.5}, "PBEsol against r²SCAN": {"on_each_member's_sign": {"agree": 3, "disagree": 0}, "on_each_pair's_order": {"agree": 3, "disagree": 0}, "mean_difference": -0.23, "mean_absolute_difference_as_percent_of_the_mean_size": 0.1, "mean_absolute_difference_in_changes_between_members_as_percent_of_their_mean_size": 7.4}}}, {"quantity": "shift from free Ru(chd)(CO)3's Ru bonded to 7 C, in eV", "methods_and_checks": ["Plane-wave PAW DFT in VASP 6.6.1, as the difference of total energies with and without a core hole, corrected on a surface for the hole's periodic images. Each functional takes the same structure, which r²SCAN+rVV10 in our DFT code relaxed, mostly from a learned potential's proposal. Each element's binding energies are tied to one measured line, so the functionals' agreement on their size shows little, and it's their changes between members that test them. The runs have a frozen core, and on our test molecules r²SCAN's 2p shifts of Al, Si, P and S were on average 6 to 7% larger than all-electron PySCF's, by up to 0.6 eV, and some metals' were off by as large a share or more. A small shift whose initial- and final-state parts nearly cancel can be off by a larger one. A member with unlike atoms of an element gives the sort that its note names. Unless the quantity names an element, that atom can be of another element from one member to the next, as the one that binds comes first. Outside metals each face has its own zero, its vacuum level, so a change of binding energy between faces includes that of their potentials, and spectra wouldn't show it as it stands. Members can differ in their site and coverage, and their own records have the known errors."], "members": [{"member": "hydroxylated α-Al₂O₃(0001), with 15.3 bridging OH per nm²", "note": "3d5/2 of Ru in Ru(chd)(CO)3 (which has no bond to the surface), bonded to 7 C; counted from free Ru(chd)(CO)3's Ru bonded to 7 C; its sort is unchecked against measurements", "r²SCAN": -0.85, "HSE06": -0.85, "PBEsol": -0.88}, {"member": "hydroxylated monoclinic ZrO₂(-111), with 4.5 bridging OH per nm²", "note": "3d5/2 of Ru in Ru(chd)(CO)3, bonded to 7 C; counted from free Ru(chd)(CO)3's Ru bonded to 7 C; its sort is unchecked against measurements", "r²SCAN": -0.45, "HSE06": -0.45, "PBEsol": -0.51}, {"member": "hydroxylated monoclinic HfO₂(-111), with 2.3 terminal OH and 2.3 bridging OH per nm²", "note": "3d5/2 of Ru in Ru(chd)(CO)3, bonded to 7 C; counted from free Ru(chd)(CO)3's Ru bonded to 7 C; its sort is unchecked against measurements", "r²SCAN": -0.17, "HSE06": -0.18, "PBEsol": -0.24}], "agreement": {"margin": 0.1, "all methods": {"on_each_member's_sign": {"agree": 3, "disagree": 0}, "on_each_pair's_order": {"agree": 3, "disagree": 0}}, "HSE06 against r²SCAN": {"on_each_member's_sign": {"agree": 3, "disagree": 0}, "on_each_pair's_order": {"agree": 3, "disagree": 0}, "mean_difference": -0.00333, "mean_absolute_difference_as_percent_of_the_mean_size": 0.7, "mean_absolute_difference_in_changes_between_members_as_percent_of_their_mean_size": 1.5}, "PBEsol against r²SCAN": {"on_each_member's_sign": {"agree": 3, "disagree": 0}, "on_each_pair's_order": {"agree": 3, "disagree": 0}, "mean_difference": -0.0533, "mean_absolute_difference_as_percent_of_the_mean_size": 10.9, "mean_absolute_difference_in_changes_between_members_as_percent_of_their_mean_size": 5.9}}}, {"quantity": "O 1s binding energy from the clean face's vacuum level, in eV", "methods_and_checks": ["Plane-wave PAW DFT in VASP 6.6.1, as the difference of total energies with and without a core hole, corrected on a surface for the hole's periodic images. Each functional takes the same structure, which r²SCAN+rVV10 in our DFT code relaxed, mostly from a learned potential's proposal. Each element's binding energies are tied to one measured line, so the functionals' agreement on their size shows little, and it's their changes between members that test them. The runs have a frozen core, and on our test molecules r²SCAN's 2p shifts of Al, Si, P and S were on average 6 to 7% larger than all-electron PySCF's, by up to 0.6 eV, and some metals' were off by as large a share or more. A small shift whose initial- and final-state parts nearly cancel can be off by a larger one. A member with unlike atoms of an element gives the sort that its note names. Unless the quantity names an element, that atom can be of another element from one member to the next, as the one that binds comes first. Outside metals each face has its own zero, its vacuum level, so a change of binding energy between faces includes that of their potentials, and spectra wouldn't show it as it stands. Members can differ in their site and coverage, and their own records have the known errors."], "members": [{"member": "hydroxylated α-Al₂O₃(0001), with 15.3 bridging OH per nm²", "note": "1s of O in Ru(chd)(CO)3 (which has no bond to the surface), bonded to C; its sort is unchecked against measurements", "r²SCAN": 538.29, "HSE06": 538.35, "PBEsol": 538.27}, {"member": "hydroxylated monoclinic ZrO₂(-111), with 4.5 bridging OH per nm²", "note": "1s of O in Ru(chd)(CO)3, bonded to C, and to Zr of the surface; its sort is unchecked against measurements", "r²SCAN": 538.67, "HSE06": 538.72, "PBEsol": 538.64}, {"member": "hydroxylated monoclinic HfO₂(-111), with 2.3 terminal OH and 2.3 bridging OH per nm²", "note": "1s of O in Ru(chd)(CO)3, bonded to C, and to Hf of the surface; its sort is unchecked against measurements", "r²SCAN": 539.03, "HSE06": 539.07, "PBEsol": 538.96}], "agreement": {"margin": 0.1, "all methods": {"on_each_member's_sign": {"agree": 3, "disagree": 0}, "on_each_pair's_order": {"agree": 3, "disagree": 0}}, "HSE06 against r²SCAN": {"on_each_member's_sign": {"agree": 3, "disagree": 0}, "on_each_pair's_order": {"agree": 3, "disagree": 0}, "mean_difference": 0.05, "mean_absolute_difference_as_percent_of_the_mean_size": 0.0, "mean_absolute_difference_in_changes_between_members_as_percent_of_their_mean_size": 2.7}, "PBEsol against r²SCAN": {"on_each_member's_sign": {"agree": 3, "disagree": 0}, "on_each_pair's_order": {"agree": 3, "disagree": 0}, "mean_difference": -0.04, "mean_absolute_difference_as_percent_of_the_mean_size": 0.0, "mean_absolute_difference_in_changes_between_members_as_percent_of_their_mean_size": 6.8}}}, {"quantity": "shift from free Ru(chd)(CO)3's O bonded to C, in eV", "methods_and_checks": ["Plane-wave PAW DFT in VASP 6.6.1, as the difference of total energies with and without a core hole, corrected on a surface for the hole's periodic images. Each functional takes the same structure, which r²SCAN+rVV10 in our DFT code relaxed, mostly from a learned potential's proposal. Each element's binding energies are tied to one measured line, so the functionals' agreement on their size shows little, and it's their changes between members that test them. The runs have a frozen core, and on our test molecules r²SCAN's 2p shifts of Al, Si, P and S were on average 6 to 7% larger than all-electron PySCF's, by up to 0.6 eV, and some metals' were off by as large a share or more. A small shift whose initial- and final-state parts nearly cancel can be off by a larger one. A member with unlike atoms of an element gives the sort that its note names. Unless the quantity names an element, that atom can be of another element from one member to the next, as the one that binds comes first. Outside metals each face has its own zero, its vacuum level, so a change of binding energy between faces includes that of their potentials, and spectra wouldn't show it as it stands. Members can differ in their site and coverage, and their own records have the known errors."], "members": [{"member": "hydroxylated α-Al₂O₃(0001), with 15.3 bridging OH per nm²", "note": "1s of O in Ru(chd)(CO)3 (which has no bond to the surface), bonded to C; counted from free Ru(chd)(CO)3's O bonded to C; its sort is unchecked against measurements", "r²SCAN": -0.89, "HSE06": -0.9, "PBEsol": -0.92}, {"member": "hydroxylated monoclinic ZrO₂(-111), with 4.5 bridging OH per nm²", "note": "1s of O in Ru(chd)(CO)3, bonded to C, and to Zr of the surface; counted from free Ru(chd)(CO)3's O bonded to C; its sort is unchecked against measurements", "r²SCAN": -0.5, "HSE06": -0.52, "PBEsol": -0.55}, {"member": "hydroxylated monoclinic HfO₂(-111), with 2.3 terminal OH and 2.3 bridging OH per nm²", "note": "1s of O in Ru(chd)(CO)3, bonded to C, and to Hf of the surface; counted from free Ru(chd)(CO)3's O bonded to C; its sort is unchecked against measurements", "r²SCAN": -0.15, "HSE06": -0.18, "PBEsol": -0.23}], "agreement": {"margin": 0.1, "all methods": {"on_each_member's_sign": {"agree": 3, "disagree": 0}, "on_each_pair's_order": {"agree": 3, "disagree": 0}}, "HSE06 against r²SCAN": {"on_each_member's_sign": {"agree": 3, "disagree": 0}, "on_each_pair's_order": {"agree": 3, "disagree": 0}, "mean_difference": -0.02, "mean_absolute_difference_as_percent_of_the_mean_size": 3.9, "mean_absolute_difference_in_changes_between_members_as_percent_of_their_mean_size": 2.7}, "PBEsol against r²SCAN": {"on_each_member's_sign": {"agree": 3, "disagree": 0}, "on_each_pair's_order": {"agree": 3, "disagree": 0}, "mean_difference": -0.0533, "mean_absolute_difference_as_percent_of_the_mean_size": 10.4, "mean_absolute_difference_in_changes_between_members_as_percent_of_their_mean_size": 6.8}}}, {"quantity": "C 1s binding energy from the clean face's vacuum level, in eV", "methods_and_checks": ["Plane-wave PAW DFT in VASP 6.6.1, as the difference of total energies with and without a core hole, corrected on a surface for the hole's periodic images. Each functional takes the same structure, which r²SCAN+rVV10 in our DFT code relaxed, mostly from a learned potential's proposal. Each element's binding energies are tied to one measured line, so the functionals' agreement on their size shows little, and it's their changes between members that test them. The runs have a frozen core, and on our test molecules r²SCAN's 2p shifts of Al, Si, P and S were on average 6 to 7% larger than all-electron PySCF's, by up to 0.6 eV, and some metals' were off by as large a share or more. A small shift whose initial- and final-state parts nearly cancel can be off by a larger one. A member with unlike atoms of an element gives the sort that its note names. Unless the quantity names an element, that atom can be of another element from one member to the next, as the one that binds comes first. Outside metals each face has its own zero, its vacuum level, so a change of binding energy between faces includes that of their potentials, and spectra wouldn't show it as it stands. Members can differ in their site and coverage, and their own records have the known errors."], "members": [{"member": "hydroxylated α-Al₂O₃(0001), with 15.3 bridging OH per nm²", "note": "1s of C in Ru(chd)(CO)3 (which has no bond to the surface), bonded to H, 2 C and Ru; its sort is unchecked against measurements", "r²SCAN": 289.25, "HSE06": 289.26, "PBEsol": 289.39}, {"member": "hydroxylated monoclinic ZrO₂(-111), with 4.5 bridging OH per nm²", "note": "1s of C in Ru(chd)(CO)3, bonded to O and Ru; its sort is unchecked against measurements", "r²SCAN": 292.49, "HSE06": 292.93, "PBEsol": 292.42}, {"member": "hydroxylated monoclinic HfO₂(-111), with 2.3 terminal OH and 2.3 bridging OH per nm²", "note": "1s of C in Ru(chd)(CO)3, bonded to O and Ru; its own record has a doubt; its sort is unchecked against measurements. Its energy was slow to settle, probably as electrons drifted into a level that the hole pulls down, so every functional's value may include some or all of that transfer.", "HSE06": 293.28, "PBEsol": 292.74}]}, {"quantity": "shift from free Ru(chd)(CO)3's C bonded to H, 2 C and Ru, in eV", "methods_and_checks": ["Plane-wave PAW DFT in VASP 6.6.1, as the difference of total energies with and without a core hole, corrected on a surface for the hole's periodic images. Each functional takes the same structure, which r²SCAN+rVV10 in our DFT code relaxed, mostly from a learned potential's proposal. Each element's binding energies are tied to one measured line, so the functionals' agreement on their size shows little, and it's their changes between members that test them. The runs have a frozen core, and on our test molecules r²SCAN's 2p shifts of Al, Si, P and S were on average 6 to 7% larger than all-electron PySCF's, by up to 0.6 eV, and some metals' were off by as large a share or more. A small shift whose initial- and final-state parts nearly cancel can be off by a larger one. A member with unlike atoms of an element gives the sort that its note names. Unless the quantity names an element, that atom can be of another element from one member to the next, as the one that binds comes first. Outside metals each face has its own zero, its vacuum level, so a change of binding energy between faces includes that of their potentials, and spectra wouldn't show it as it stands. Members can differ in their site and coverage, and their own records have the known errors."], "members": [{"member": "hydroxylated α-Al₂O₃(0001), with 15.3 bridging OH per nm²", "note": "1s of C in Ru(chd)(CO)3 (which has no bond to the surface), bonded to H, 2 C and Ru; counted from free Ru(chd)(CO)3's C bonded to H, 2 C and Ru (the one at 290.13 eV in r²SCAN, 1.43, 1.51 and 2.22 Å from its heavy neighbours); its sort is unchecked against measurements. Of its like atoms that share a line, only the one with the hole gives the shift. They differ in the gas, so a step to another member can include a change of atom.", "r²SCAN": -0.88, "HSE06": -0.88}, {"member": "hydroxylated monoclinic ZrO₂(-111), with 4.5 bridging OH per nm²", "note": "1s of C in Ru(chd)(CO)3, bonded to H, 2 C and Ru; counted from free Ru(chd)(CO)3's C bonded to H, 2 C and Ru (the one at 290.13 eV in r²SCAN, 1.43, 1.51 and 2.22 Å from its heavy neighbours); its sort is unchecked against measurements. Of its like atoms that share a line, only the one with the hole gives the shift. They differ in the gas, so a step to another member can include a change of atom.", "r²SCAN": -0.45, "HSE06": -0.44, "PBEsol": -0.5}, {"member": "hydroxylated monoclinic HfO₂(-111), with 2.3 terminal OH and 2.3 bridging OH per nm²", "note": "1s of C in Ru(chd)(CO)3, bonded to H, 2 C and Ru; counted from free Ru(chd)(CO)3's C bonded to H, 2 C and Ru (the one at 290.13 eV in r²SCAN, 1.43, 1.51 and 2.22 Å from its heavy neighbours); its sort is unchecked against measurements. Of its like atoms that share a line, only the one with the hole gives the shift. They differ in the gas, so a step to another member can include a change of atom.", "r²SCAN": -0.19, "HSE06": -0.19, "PBEsol": -0.25}]}, {"quantity": "shift from free Ru(chd)(CO)3's C bonded to O and Ru, in eV", "methods_and_checks": ["Plane-wave PAW DFT in VASP 6.6.1, as the difference of total energies with and without a core hole, corrected on a surface for the hole's periodic images. Each functional takes the same structure, which r²SCAN+rVV10 in our DFT code relaxed, mostly from a learned potential's proposal. Each element's binding energies are tied to one measured line, so the functionals' agreement on their size shows little, and it's their changes between members that test them. The runs have a frozen core, and on our test molecules r²SCAN's 2p shifts of Al, Si, P and S were on average 6 to 7% larger than all-electron PySCF's, by up to 0.6 eV, and some metals' were off by as large a share or more. A small shift whose initial- and final-state parts nearly cancel can be off by a larger one. A member with unlike atoms of an element gives the sort that its note names. Unless the quantity names an element, that atom can be of another element from one member to the next, as the one that binds comes first. Outside metals each face has its own zero, its vacuum level, so a change of binding energy between faces includes that of their potentials, and spectra wouldn't show it as it stands. Members can differ in their site and coverage, and their own records have the known errors."], "members": [{"member": "hydroxylated α-Al₂O₃(0001), with 15.3 bridging OH per nm²", "note": "1s of C in Ru(chd)(CO)3 (which has no bond to the surface), bonded to O and Ru; counted from free Ru(chd)(CO)3's C bonded to O and Ru; its own record has a doubt; its sort is unchecked against measurements. Its energy was slow to settle, probably as electrons drifted into a level that the hole pulls down, so every functional's value may include some or all of that transfer.", "PBEsol": -0.94}, {"member": "hydroxylated monoclinic ZrO₂(-111), with 4.5 bridging OH per nm²", "note": "1s of C in Ru(chd)(CO)3, bonded to O and Ru; counted from free Ru(chd)(CO)3's C bonded to O and Ru; its sort is unchecked against measurements", "r²SCAN": -0.56, "HSE06": -0.55, "PBEsol": -0.62}, {"member": "hydroxylated monoclinic HfO₂(-111), with 2.3 terminal OH and 2.3 bridging OH per nm²", "note": "1s of C in Ru(chd)(CO)3, bonded to O and Ru; counted from free Ru(chd)(CO)3's C bonded to O and Ru; its own record has a doubt; its sort is unchecked against measurements. Its energy was slow to settle, probably as electrons drifted into a level that the hole pulls down, so every functional's value may include some or all of that transfer.", "HSE06": -0.19, "PBEsol": -0.3}]}, {"quantity": "shift from free Ru(chd)(CO)3's C bonded to 2 H and 2 C, in eV", "methods_and_checks": ["Plane-wave PAW DFT in VASP 6.6.1, as the difference of total energies with and without a core hole, corrected on a surface for the hole's periodic images. Each functional takes the same structure, which r²SCAN+rVV10 in our DFT code relaxed, mostly from a learned potential's proposal. Each element's binding energies are tied to one measured line, so the functionals' agreement on their size shows little, and it's their changes between members that test them. The runs have a frozen core, and on our test molecules r²SCAN's 2p shifts of Al, Si, P and S were on average 6 to 7% larger than all-electron PySCF's, by up to 0.6 eV, and some metals' were off by as large a share or more. A small shift whose initial- and final-state parts nearly cancel can be off by a larger one. A member with unlike atoms of an element gives the sort that its note names. Unless the quantity names an element, that atom can be of another element from one member to the next, as the one that binds comes first. Outside metals each face has its own zero, its vacuum level, so a change of binding energy between faces includes that of their potentials, and spectra wouldn't show it as it stands. Members can differ in their site and coverage, and their own records have the known errors."], "members": [{"member": "hydroxylated α-Al₂O₃(0001), with 15.3 bridging OH per nm²", "note": "1s of C in Ru(chd)(CO)3 (which has no bond to the surface), bonded to 2 H and 2 C; counted from free Ru(chd)(CO)3's C bonded to 2 H and 2 C; its sort is unchecked against measurements", "r²SCAN": -0.79, "HSE06": -0.79, "PBEsol": -0.82}, {"member": "hydroxylated monoclinic ZrO₂(-111), with 4.5 bridging OH per nm²", "note": "1s of C in Ru(chd)(CO)3, bonded to 2 H and 2 C; counted from free Ru(chd)(CO)3's C bonded to 2 H and 2 C; its sort is unchecked against measurements", "r²SCAN": -0.41, "HSE06": -0.41, "PBEsol": -0.46}, {"member": "hydroxylated monoclinic HfO₂(-111), with 2.3 terminal OH and 2.3 bridging OH per nm²", "note": "1s of C in Ru(chd)(CO)3, bonded to 2 H and 2 C; counted from free Ru(chd)(CO)3's C bonded to 2 H and 2 C; its sort is unchecked against measurements", "r²SCAN": -0.12, "HSE06": -0.13, "PBEsol": -0.18}], "agreement": {"margin": 0.1, "all methods": {"on_each_member's_sign": {"agree": 3, "disagree": 0}, "on_each_pair's_order": {"agree": 3, "disagree": 0}}, "HSE06 against r²SCAN": {"on_each_member's_sign": {"agree": 3, "disagree": 0}, "on_each_pair's_order": {"agree": 3, "disagree": 0}, "mean_difference": -0.00333, "mean_absolute_difference_as_percent_of_the_mean_size": 0.8, "mean_absolute_difference_in_changes_between_members_as_percent_of_their_mean_size": 1.5}, "PBEsol against r²SCAN": {"on_each_member's_sign": {"agree": 3, "disagree": 0}, "on_each_pair's_order": {"agree": 3, "disagree": 0}, "mean_difference": -0.0467, "mean_absolute_difference_as_percent_of_the_mean_size": 10.6, "mean_absolute_difference_in_changes_between_members_as_percent_of_their_mean_size": 4.5}}}, {"quantity": "shift from the substrate's own line, of a surface atom that the species has changed, in eV", "methods_and_checks": ["Plane-wave PAW DFT in VASP 6.6.1, as the difference of total energies with and without a core hole, corrected on a surface for the hole's periodic images. Each functional takes the same structure, which r²SCAN+rVV10 in our DFT code relaxed, mostly from a learned potential's proposal. Each element's binding energies are tied to one measured line, so the functionals' agreement on their size shows little, and it's their changes between members that test them. The runs have a frozen core, and on our test molecules r²SCAN's 2p shifts of Al, Si, P and S were on average 6 to 7% larger than all-electron PySCF's, by up to 0.6 eV, and some metals' were off by as large a share or more. A small shift whose initial- and final-state parts nearly cancel can be off by a larger one. A member with unlike atoms of an element gives the sort that its note names. Unless the quantity names an element, that atom can be of another element from one member to the next, as the one that binds comes first. Outside metals each face has its own zero, its vacuum level, so a change of binding energy between faces includes that of their potentials, and spectra wouldn't show it as it stands. Members can differ in their site and coverage, and their own records have the known errors."], "members": [{"member": "hydroxylated monoclinic ZrO₂(-111), with 4.5 bridging OH per nm²", "note": "3d5/2 of surface Zr bonded to 7 O, and to O of the species; its sort is unchecked against measurements", "r²SCAN": 0.51, "HSE06": 0.56, "PBEsol": 0.47}, {"member": "hydroxylated monoclinic HfO₂(-111), with 2.3 terminal OH and 2.3 bridging OH per nm²", "note": "4f7/2 of surface Hf bonded to 6 O, and to O of the species; its sort is unchecked against measurements", "r²SCAN": 0.21, "HSE06": 0.24, "PBEsol": 0.2}], "agreement": {"margin": 0.1, "all methods": {"on_each_member's_sign": {"agree": 2, "disagree": 0}, "on_each_pair's_order": {"agree": 1, "disagree": 0}}, "HSE06 against r²SCAN": {"on_each_member's_sign": {"agree": 2, "disagree": 0}, "on_each_pair's_order": {"agree": 1, "disagree": 0}, "mean_difference": 0.04, "mean_absolute_difference_as_percent_of_the_mean_size": 11.1, "mean_absolute_difference_in_changes_between_members_as_percent_of_their_mean_size": 6.7}, "PBEsol against r²SCAN": {"on_each_member's_sign": {"agree": 2, "disagree": 0}, "on_each_pair's_order": {"agree": 1, "disagree": 0}, "mean_difference": -0.025, "mean_absolute_difference_as_percent_of_the_mean_size": 6.9, "mean_absolute_difference_in_changes_between_members_as_percent_of_their_mean_size": 10.0}}}]}